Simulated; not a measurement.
{"material": "amorphous SiO₂/largely crystalline HfO₂ with an oxide layer of 50% Bi and 50% Rb", "family": "dipole layers between amorphous silica and largely crystalline hafnia", "design": {"dopant": "Rb", "codopant": "Bi", "share": 50}, "added_cations_1e14_per_cm2": {"Bi": 3.63, "Rb": 3.63}, "method": "Learned potentials made this structure. NEP89 quenched the two films, and PET-MAD relaxed them, and then, with every mass set to 25 u, melted the middle of the stack at 5000 K, held it at 3200 K for 4.5 ps, cooled it to 1400 K in 9 ps and then to 100 K, and relaxed it. r²SCAN at 500 eV (PAW, Γ point, dipole correction) then relaxed it for up to 12 steps, towards 0.12 eV/Å. Atoms tagged 0 stayed where the potentials put them, and those tagged 2 moved as one body. The undoped stacks' and crystalline oxides' values were calculated beforehand in the DFT code, with the same PAW files. A threshold shift is the vacuum step of a blank, which is the same stack with a layer of HfO₂, less this stack's.", "check_against_measurements": "This method missed its check: for six elements, differences between mean shifts were 0.32 V off, where 0.25 was allowed and predicting no change gives 0.44. That supports a large change's direction, and not its size. The other quantities are unchecked. No measured shift was compared for Bi. No measured shift was compared for Rb.", "limits": "There is no silicon channel, gate metal or fixed charge, and the layer was put at the interface by hand. The potentials have no explicit long-range electrostatics. PET-MAD's energies favour large dipoles more than r²SCAN's do, so it probably exaggerates differences between layers. The slab's free faces can set its gap. The melt's height is fixed by an assumed volume for each oxide, which the added thickness mostly repeats.", "note": "This is one small glass. Its step scatters from glass to glass by 0.6 to 1.2 V, depending on the layer, so only the mean of many is a prediction. A state's shares are as the DFT code divides it among the atoms, and another division would give other shares.", "zero_of_the_shifts": "The blank only adds HfO₂ to HfO₂, which should shift nothing, yet its vacuum step lies 0.26 ± 0.05 V from that of the stack with no layer, for an unknown cause. So the zero of these shifts is unsure by about that much, and those from the blank were mostly more negative than the measured ones.", "threshold_shift_of_all_cells_V": {"mean": -1.422, "standard_error": 0.084, "cells": 125, "mean_from_the_stack_with_no_layer": -1.171}, "r2SCAN": {"vacuum_step_hafnia_less_silica_eV": -0.199, "slab_gap_eV": 3.826, "highest_filled_state_shares": {"O": 0.89, "Si": 0.01, "Hf": 0.03, "Bi": 0.06, "Rb": 0.01}, "lowest_empty_state_shares": {"O": 0.45, "Si": 0.02, "Hf": 0.09, "Bi": 0.39, "Rb": 0.05}, "threshold_shift_V": -1.623, "largest_force_left_eV_per_angstrom": 0.104, "dopants": {"Bi": {"effective_coordination_number": 3.28, "oxygen_bond_angstrom": 2.136, "share_of_its_oxygens_on_Si": 0.36, "share_of_its_oxygens_on_Hf": 0.64}, "Rb": {"effective_coordination_number": 5.56, "oxygen_bond_angstrom": 2.898, "share_of_its_oxygens_on_Si": 0.5, "share_of_its_oxygens_on_Hf": 0.5}}, "Si_O_Si_bridges": 45, "oxygens_on_one_Si": 6, "O_O_bonds": 0}, "structure_from_the_learned_potentials": {"cell_angstrom": [10.5, 10.5, 30.0], "elements": "O O Si O O O O O O Si Si Si Si O O Si O Si O O O Si Si O O Si O O Si O O O O Si O Si Si O O Si O O O O O O O O Si O O O Si O O O O Si Si Si Si O Si Si O O O O O Si O O Hf O O Hf O Hf Hf O O O Hf Hf O O Hf O Hf O Hf O O O Hf O Hf O O O O O Hf O O O O O O O O O O O O O O O O Hf O O Hf Hf O O O Hf O O Hf Hf O O O Hf O O Hf Hf O Hf Hf Hf Bi Bi Rb O O O O Rb Rb Bi Rb Bi O O O O", "tags": "1100100101001000111011101110101010011110011010010110010101100001001110102121212121212111222222121111122122221112111121111112112222112222122121221111111111111111", "positions_angstrom": [[1.961, 2.621, 13.036], [4.455, 8.456, 10.116], [0.344, 5.976, 6.413], [9.718, 9.804, 5.601], [7.151, 2.768, 10.134], [4.152, 6.838, 8.1], [7.251, 0.693, 5.486], [8.676, 5.144, 14.124], [0.529, 8.757, 7.72], [8.364, 10.115, 10.89], [0.458, 9.596, 9.092], [3.5, 6.407, 6.673], [4.913, 5.109, 12.224], [6.832, 5.11, 6.963], [0.654, 3.058, 8.145], [5.507, 4.121, 6.831], [7.036, 10.248, 9.972], [9.337, 8.053, 12.786], [7.449, 5.197, 9.293], [6.113, 8.684, 8.105], [1.982, 2.187, 10.379], [6.259, 4.034, 9.585], [9.517, 5.071, 12.728], [4.323, 5.068, 6.216], [0.349, 8.607, 12.53], [1.64, 9.152, 11.744], [3.37, 4.769, 12.56], [5.189, 3.599, 8.339], [0.71, 2.091, 9.404], [5.562, 2.706, 5.959], [6.536, 6.195, 15.26], [8.28, 10.356, 7.689], [9.055, 8.19, 14.363], [6.818, 10.139, 8.372], [4.544, 0.043, 5.569], [2.485, 1.657, 11.842], [7.104, 4.849, 14.546], [5.355, 9.25, 12.488], [9.58, 9.576, 9.975], [5.759, 1.071, 6.123], [3.595, 9.379, 7.72], [5.031, 6.728, 12.13], [8.728, 3.844, 11.984], [9.48, 6.137, 7.342], [4.077, 1.5, 11.808], [8.721, 3.647, 7.693], [3.735, 7.748, 5.711], [1.56, 9.023, 10.127], [0.486, 8.895, 6.086], [9.883, 2.499, 10.184], [9.266, 6.562, 12.116], [1.92, 6.02, 6.89], [4.563, 8.34, 8.524], [8.454, 1.078, 11.661], [1.916, 9.595, 5.641], [5.318, 4.514, 10.79], [0.292, 7.362, 5.516], [4.478, 8.193, 11.699], [8.52, 2.587, 10.989], [8.717, 0.44, 6.218], [3.476, 9.358, 6.091], [0.119, 4.393, 5.934], [10.071, 3.192, 6.928], [2.05, 4.228, 13.445], [9.642, 1.796, 6.216], [0.574, 0.648, 8.716], [2.922, 8.289, 12.227], [1.771, 0.214, 12.157], [5.986, 4.543, 13.353], [8.234, 5.179, 7.83], [8.243, 9.023, 12.063], [5.866, 0.78, 7.719], [6.616, 5.862, 22.988], [8.38, 5.642, 18.81], [4.867, 6.975, 22.697], [6.704, 6.906, 19.296], [6.614, 4.489, 24.46], [3.073, 1.378, 18.967], [1.368, 3.198, 24.088], [3.094, 0.335, 20.826], [3.118, 4.489, 24.459], [5.219, 8.098, 18.729], [8.367, 8.448, 24.084], [4.829, 10.404, 16.621], [1.37, 9.703, 22.501], [10.077, 8.36, 20.732], [10.173, 1.631, 19.067], [0.781, 5.45, 18.664], [3.116, 5.862, 22.985], [3.116, 9.739, 24.46], [10.117, 0.615, 22.984], [10.117, 4.491, 24.46], [3.117, 2.048, 24.514], [6.617, 7.298, 24.513], [10.036, 6.953, 19.266], [1.368, 4.453, 22.504], [8.32, 4.235, 20.357], [10.055, 5.667, 20.895], [4.894, 0.162, 18.862], [6.674, 5.638, 20.901], [5.363, 5.45, 18.713], [8.365, 4.453, 22.505], [8.367, 3.198, 24.087], [3.105, 8.36, 20.222], [10.117, 2.05, 24.512], [3.116, 7.298, 24.51], [4.867, 1.726, 22.697], [10.117, 7.301, 24.512], [8.406, 0.493, 18.918], [1.227, 0.302, 18.819], [6.241, 1.335, 17.104], [8.365, 9.703, 22.5], [10.012, 3.131, 20.442], [10.125, 0.377, 20.841], [8.353, 8.162, 18.779], [1.69, 2.803, 19.258], [8.366, 6.977, 22.696], [4.363, 0.442, 14.716], [6.603, 0.35, 20.797], [6.564, 1.599, 19.043], [3.11, 5.196, 20.727], [3.34, 1.256, 17.058], [1.306, 9.46, 20.34], [6.616, 0.612, 22.987], [1.04, 8.151, 18.665], [4.575, 2.738, 19.238], [10.116, 9.741, 24.453], [1.368, 8.448, 24.084], [4.866, 9.7, 22.503], [1.368, 1.73, 22.697], [8.37, 9.563, 20.389], [1.241, 4.426, 20.293], [4.868, 4.451, 22.502], [6.618, 2.048, 24.513], [6.617, 9.739, 24.459], [4.867, 8.446, 24.086], [6.674, 3.103, 20.547], [8.366, 1.729, 22.696], [3.116, 0.612, 22.988], [4.98, 4.366, 20.312], [1.366, 6.978, 22.695], [4.92, 9.383, 20.397], [10.116, 5.863, 22.988], [4.868, 3.197, 24.086], [5.525, 0.717, 13.082], [7.786, 7.751, 16.018], [4.492, 3.683, 16.419], [6.409, 9.216, 15.826], [7.317, 3.61, 15.573], [0.604, 4.821, 12.84], [10.157, 2.156, 17.058], [3.733, 7.11, 14.764], [1.506, 0.586, 15.312], [3.12, 7.375, 18.261], [8.29, 0.806, 15.469], [9.123, 3.976, 16.913], [8.185, 3.044, 18.563], [3.433, 8.896, 16.843], [6.684, 8.322, 20.768], [2.261, 4.58, 14.946]]}, "structure_after_r2SCAN": {"cell_angstrom": [10.5, 10.5, 30.0], "elements": "O O Si O O O O O O Si Si Si Si O O Si O Si O O O Si Si O O Si O O Si O O O O Si O Si Si O O Si O O O O O O O O Si O O O Si O O O O Si Si Si Si O Si Si O O O O O Si O O Hf O O Hf O Hf Hf O O O Hf Hf O O Hf O Hf O Hf O O O Hf O Hf O O O O O Hf O O O O O O O O O O O O O O O O Hf O O Hf Hf O O O Hf O O Hf Hf O O O Hf O O Hf Hf O Hf Hf Hf Bi Bi Rb O O O O Rb Rb Bi Rb Bi O O O O", "tags": "1100100101001000111011101110101010011110011010010110010101100001001110102121212121212111222222121111122122221112111121111112112222112222122121221111111111111111", "positions_angstrom": [[1.814, 2.572, 13.113], [4.414, 8.45, 10.116], [0.344, 5.976, 6.413], [9.718, 9.804, 5.601], [7.068, 2.751, 10.172], [4.152, 6.838, 8.1], [7.251, 0.693, 5.486], [8.474, 4.994, 14.204], [0.529, 8.757, 7.72], [8.328, 10.076, 10.888], [0.458, 9.596, 9.092], [3.5, 6.407, 6.673], [4.765, 5.08, 12.204], [6.832, 5.11, 6.963], [0.654, 3.058, 8.145], [5.507, 4.121, 6.831], [7.012, 10.25, 9.962], [9.197, 7.975, 12.816], [7.44, 5.177, 9.292], [6.113, 8.684, 8.105], [1.843, 2.21, 10.461], [6.228, 4.037, 9.604], [9.37, 4.98, 12.838], [4.323, 5.068, 6.216], [0.237, 8.483, 12.552], [1.502, 9.11, 11.774], [3.216, 4.692, 12.484], [5.189, 3.599, 8.339], [0.631, 2.092, 9.414], [5.562, 2.706, 5.959], [6.354, 6.025, 15.385], [8.28, 10.356, 7.689], [8.816, 8.156, 14.366], [6.818, 10.139, 8.372], [4.544, 0.043, 5.569], [2.304, 1.605, 11.908], [6.888, 4.7, 14.596], [5.3, 9.217, 12.503], [9.562, 9.589, 9.961], [5.759, 1.071, 6.123], [3.595, 9.379, 7.72], [4.866, 6.701, 12.142], [8.67, 3.746, 12.031], [9.48, 6.137, 7.342], [3.886, 1.364, 11.898], [8.721, 3.647, 7.693], [3.735, 7.748, 5.711], [1.509, 8.984, 10.148], [0.486, 8.895, 6.086], [9.738, 2.446, 10.1], [9.11, 6.459, 12.214], [1.92, 6.02, 6.89], [4.563, 8.34, 8.524], [8.403, 1.021, 11.689], [1.916, 9.595, 5.641], [5.25, 4.541, 10.769], [0.292, 7.362, 5.516], [4.384, 8.189, 11.708], [8.439, 2.522, 11.011], [8.717, 0.44, 6.218], [3.476, 9.358, 6.091], [0.119, 4.393, 5.934], [10.071, 3.192, 6.928], [1.948, 4.19, 13.469], [9.642, 1.796, 6.216], [0.574, 0.648, 8.716], [2.836, 8.331, 12.246], [1.512, 0.188, 12.169], [5.808, 4.508, 13.35], [8.234, 5.179, 7.83], [8.17, 8.925, 11.987], [5.866, 0.78, 7.719], [6.04, 5.507, 23.108], [7.796, 5.323, 18.93], [4.291, 6.62, 22.817], [6.128, 6.586, 19.408], [6.039, 4.134, 24.58], [2.522, 1.047, 19.061], [0.792, 2.843, 24.208], [2.544, -0.01, 20.924], [2.542, 4.134, 24.579], [4.653, 7.788, 18.835], [7.791, 8.094, 24.204], [4.32, 10.158, 16.715], [0.794, 9.349, 22.621], [9.506, 8.025, 20.84], [9.639, 1.311, 19.223], [0.113, 5.033, 18.74], [2.54, 5.507, 23.105], [2.54, 9.384, 24.58], [9.541, 0.26, 23.104], [9.541, 4.137, 24.58], [2.541, 1.693, 24.634], [6.041, 6.943, 24.633], [9.46, 6.633, 19.375], [0.792, 4.098, 22.624], [7.752, 3.913, 20.49], [9.486, 5.345, 21.004], [4.356, -0.15, 18.953], [6.097, 5.308, 21.014], [4.781, 5.13, 18.841], [7.789, 4.098, 22.625], [7.791, 2.843, 24.207], [2.552, 8.026, 20.304], [9.541, 1.695, 24.632], [2.54, 6.943, 24.63], [4.291, 1.372, 22.817], [9.541, 6.946, 24.632], [7.853, 0.185, 19.046], [0.68, -0.041, 18.934], [5.71, 1.086, 17.216], [7.789, 9.348, 22.62], [9.441, 2.797, 20.6], [9.568, 0.033, 20.958], [7.785, 7.846, 18.878], [1.138, 2.446, 19.449], [7.79, 6.623, 22.816], [3.904, 0.157, 14.765], [6.031, 0.02, 20.909], [6.01, 1.294, 19.182], [2.524, 4.862, 20.841], [2.826, 0.99, 17.141], [0.756, 9.117, 20.454], [6.04, 0.258, 23.107], [0.498, 7.783, 18.789], [4.006, 2.413, 19.376], [9.54, 9.386, 24.573], [0.792, 8.094, 24.204], [4.29, 9.345, 22.623], [0.792, 1.375, 22.817], [7.803, 9.238, 20.506], [0.66, 4.088, 20.418], [4.292, 4.096, 22.622], [6.042, 1.693, 24.633], [6.042, 9.384, 24.579], [4.291, 8.091, 24.206], [6.112, 2.779, 20.661], [7.791, 1.374, 22.816], [2.54, 0.258, 23.108], [4.396, 4.044, 20.438], [0.79, 6.623, 22.815], [4.351, 9.066, 20.506], [9.54, 5.509, 23.108], [4.292, 2.842, 24.206], [5.23, 0.618, 13.297], [7.51, 7.672, 16.047], [4.154, 3.456, 16.571], [5.961, 8.976, 15.891], [6.992, 3.405, 15.555], [0.463, 4.77, 12.967], [9.718, 1.93, 17.238], [3.615, 7.061, 14.795], [1.059, 0.516, 15.27], [2.595, 7.084, 18.31], [7.857, 0.656, 15.692], [8.701, 3.764, 17.131], [7.668, 2.742, 18.684], [2.94, 8.644, 16.948], [6.116, 7.991, 20.877], [2.259, 4.566, 14.947]]}, "run_times": ["melt and quench of 2 cells with the learned potential PET-MAD, 64 runs (160 atoms): 1,852 to 6,949 s each on 4 vCPUs (AMD EPYC, Intel Xeon).", "r²SCAN relaxation, 125 runs (160 atoms): 99 to 931 s each on 16 vCPUs (AMD EPYC, Intel Xeon).", "HSE06 single point, 3 runs (160 atoms): 389 to 431 s each on 16 vCPUs (AMD EPYC)."]}